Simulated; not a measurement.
{"formula": "Tl2H2Te", "space_group": "R-3m", "property": "effective masses", "method": {"name": "r²SCAN+rVV10 without spin–orbit coupling or phonons, as the bare bands' conductivity masses, averaged over each edge's carriers at 300 K", "program": "The DFT code and BoltzTraP2 26.3.1", "known_error": "Without spin–orbit coupling, masses in compounds of Tl, Pb, Bi, Po or At can be far off, and in our tests on two lead chalcogenides were about four times the measured ones or more."}, "notes": ["A carrier's mass is the harmonic mean over directions.", "The distance to the next band is the least at one k-point, among the states within 0.1 eV of the edge.", "Spin–orbit coupling on its heavy atoms can change the masses markedly.", "Coordinates of k are in the reciprocal axes of the conventional cell.", "The remaining notes are on the crystal's structure and ground state.", "With spin–orbit coupling a gap in r²SCAN+rVV10 is usually too narrow, so it needn't be nearer the real one than the gap without."], "caution": "The crystal's structure or ground state is in some doubt; see the notes after the results.", "values": {"electron_mass_mₑ": 0.26, "electron_masses_by_direction_mₑ": {"in the ab plane": 0.23, "along c": 0.35}, "electron_density_of_states_mass_mₑ": 0.25, "effective_density_of_conduction_states_at_300_K_per_cm3": 3.2e+18, "conduction_bottom_at": "Γ", "distance_to_the_next_conduction_band_eV": 1.09, "hole_mass_mₑ": 0.39, "hole_masses_by_direction_mₑ": {"in the ab plane": 0.37, "along c": 0.46}, "hole_density_of_states_mass_mₑ": 0.39, "effective_density_of_valence_states_at_300_K_per_cm3": 6e+18, "valence_top_at": "zone-boundary point k = (0, 0, 1.5)", "distance_to_the_next_valence_band_eV": 1.61}, "structure": {"cell": {"a": 4.964, "c": 16.923}, "sites": [["Tl", "6c", 0, 0, 0.2384], ["H", "6c", 0, 0, 0.4778], ["Te", "3a", 0, 0, 0]], "relaxed_in": "r²SCAN+rVV10", "starting_structure": "a calculated one from the Alexandria database"}, "ground_state": {"method": "r²SCAN+rVV10", "program": "dft", "energy_above_hull_meV_per_atom": 50, "magnetic_order": "none"}, "notes_on_the_results": {"notes": ["The remaining notes are on the crystal's structure and ground state.", "The crystal's relaxation began in space group C2/m with 5 atoms in the primitive cell, and ended within 0.03 Å of the higher symmetry of space group R-3m.", "In r²SCAN+rVV10, a gap as narrow as this crystal's is often half the real one, or less."]}, "run_times": {"this_property": ["r²SCAN+rVV10 single point with band energies (5 atoms, 192 k-points, bands at 117 k-points): 10 s on 4 vCPUs (Intel Xeon).", "r²SCAN+rVV10 single point with band energies, 4 runs (5 atoms, 192 k-points): from 5 s (bands at 259 k-points) to 8 s (bands at 290 k-points) on 16 vCPUs (Intel Xeon), summing to 24 s.", "BoltzTraP2, band interpolation and Boltzmann transport (5 atoms, 2 bands, 626 irreducible k-points): 10 s on 4 vCPUs (AMD EPYC).", "Together these used 7.7 vCPU-minutes."]}}